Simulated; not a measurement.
{"formula": "RbVH2Cl8", "space_group": "P-1", "property": "effective masses", "method": {"name": "r²SCAN+rVV10 without spin–orbit coupling or phonons, as the bare bands' conductivity masses, averaged over each edge's carriers at 300 K", "program": "The DFT code and BoltzTraP2 26.3.1"}, "notes": ["A carrier's mass is the harmonic mean over directions.", "The distance to the next band is the least at one k-point, among the states within 0.1 eV of the edge.", "Coordinates of k are in the reciprocal axes of the conventional cell."], "caution": "Some of these results are doubtful; see the notes after them.", "structure": {"cell": {"a": 6.003, "b": 6.172, "c": 8.487, "alpha": 61.64, "beta": 91.44, "gamma": 81.73}, "sites": [["Rb", "1a", 0, 0, 0], ["V", "1b", 0, 0, 0.5], ["H", "2i", 0.6151, 0.5394, 0.2823], ["Cl", "2i", 0.3043, 0.0039, 0.6559], ["Cl", "2i", 0.1037, 0.2991, 0.2442], ["Cl", "2i", 0.2064, 0.6976, 0.4512], ["Cl", "2i", 0.4478, 0.3251, 0.8905]], "relaxed_in": "r²SCAN+rVV10", "starting_structure": "a calculated one from the Alexandria database"}, "values": {"electron_mass_mₑ": 7.5, "electron_masses_by_direction_mₑ": {"at 16° from b": 5.0, "at 18° from the normal to the bc plane": 6.8, "at 2° from the normal to the ab plane": 18}, "electron_density_of_states_mass_mₑ": 9.0, "effective_density_of_conduction_states_at_300_K_per_cm3": 6.8e+20, "conduction_bottom_at": "zone-boundary point k = (0, 0.5, 0)", "distance_to_the_next_conduction_band_eV": 0.02, "hole_mass_mₑ": 3.5, "hole_masses_by_direction_mₑ": {"at 12° from a": 1.9, "at 11° from the normal to the ac plane": 4.8, "at 11° from c": 9.1}, "hole_density_of_states_mass_mₑ": 5.2, "effective_density_of_valence_states_at_300_K_per_cm3": 2.9e+20, "valence_top_at": "near k = (−0.39, 0.22, 0.57)", "distance_to_the_next_valence_band_eV": 0.14}, "ground_state": {"method": "r²SCAN+rVV10", "program": "dft", "energy_above_hull_meV_per_atom": 18, "magnetic_order": "none"}, "notes_on_the_results": {"notes": ["HSE06 puts the conduction bottom at Γ, so the electrons' masses may differ from these.", "The gap of these bands, 1.06 eV, is well under HSE06's with spin–orbit coupling, 1.95, so their edges may be other states than the real ones, or have other shapes.", "The remaining notes are on the crystal's structure and ground state.", "The crystal's relaxation moved far from the starting structure.", "The crystal's strongest bonds, judged by their lengths, formed layers before its relaxation, and now form a three-dimensional network.", "At its size, the gap in r²SCAN+rVV10 is typically 20 to 40% too narrow, by our tests, and can be under half the real one."], "on_the_method": {"known_error": "We have no test on bands as narrow as its electrons' and holes', whose masses depend strongly on the functional, and whose real carriers often hop as small polarons."}}, "run_times": {"this_property": ["r²SCAN+rVV10 single point with band energies, 4 runs (12 atoms, 45 k-points): from 6 s (bands at 114 k-points) to 22 s (bands at 320 k-points) on 16 vCPUs, summing to 48 s.", "r²SCAN+rVV10 single point with band energies, 2 runs (12 atoms, 45 k-points): 10 s (bands at 1 k-point) and 12 s (bands at 7 k-points) on 4 vCPUs (Intel Xeon).", "BoltzTraP2, band interpolation and Boltzmann transport (12 atoms, 8 bands, 369 irreducible k-points): 11 s on 4 vCPUs (AMD EPYC).", "Together these used 15 vCPU-minutes."]}}